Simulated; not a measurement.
{"property": "binding of a point defect to a dislocation", "host": "AlP", "host_structure": "zinc-blende", "dislocation": "30° Shockley partial", "burgers_vector": "1/6⟨112⟩, 2.24 Å long", "line": "⟨110⟩", "glide_plane": "{111}", "core": "P core", "form": "glide set, with its core atoms paired along the line", "defect": "Mn in place of Al", "series": ["Substitutes for Al, and its vacancy, at the 30° Shockley partial (P core) in AlP, by defect", "Mn in place of Al at the dislocations of AlP, by dislocation"], "definition": "The defect's energy in the perfect crystal less that at its best place found at the core, each over the same cell without it, so that a positive value means attraction. The defect is defined by the atoms added and removed, and may take any shape. The main value has the Fermi level at the middle of each method's own gap, and on each side the charge that HSE06 makes stable there, among those found. The cores' own bands keep their filling.", "cell": "A periodic cell of 576 atoms, 15.5 Å long along the line, has two straight dislocations of opposite sign, joined by a ribbon of intrinsic stacking fault. Each lies 19 Å from the nearest other, and the cell was strained to cancel its mean stress, except along the line. The two cores are chemically unlike, and can carry opposite charges, which shifts each one's electrostatic potential. One dislocation takes the defect.", "method": "Plane-wave PAW DFT in our DFT code, at 0 K, with no vibrations or spin–orbit coupling. Every run has a cutoff of 330 eV (the middle of its fade, and below the program's default for many elements) and Gaussian smearing of 0.01 eV. r²SCAN relaxed the structures, at its own lattice. The values in HSE06 and a dielectric-dependent r²SCAN hybrid (13.6% exact exchange, which is 1/ε∞ in r²SCAN) are single points on those. Each supercell's energy follows our DFT code's search for lower electronic states, magnetic ones included. The reference is a perfect supercell of 576 atoms with the same length along the line. Forces are under 0.02 eV/Å, at the k-point (¼, ¼, ¼). Charged cells have Kumagai and Oba's correction, with r²SCAN's static permittivity (a mean of 9.5), and the two cells are aligned by the potential at the atoms farthest from the cores. A charge counts only where our own test finds its carriers bound to the defect, and not spread through the cell or along a core. A carrier that only a hybrid's own relaxation would trap is missed.", "search": "At the core the learned potential PET-OMat made 67 relaxations, from unlike sites and from random leaps. At each charge of the main search another learned potential relaxed 47 starts. DFT relaxed 10 structures: the lowest of those and some sites picked for their strain or bonding, and at other charges its own lowest. The perfect crystal was searched likewise, with 5 in DFT.", "known_errors": "This kind of calculation missed its small check against measurements. In Si, r²SCAN binds neutral O 44% and neutral B 90% more strongly than measured, and neutral Au 53% more weakly, though measurements average over sites. A weaker check of sites, mostly against images of nitride alloys, passed with 9 of 10: in eight cases in GaN, AlN and diamond (four from one experiment) r²SCAN puts the solute on the observed side of the core, as its size alone would, and in GaN it picks the dislocation that gathers more Al, but not the one that gathers more Mg. Binding energies in other hosts, and the charge levels, are unchecked. In 15 repeats, a cell with 1.8 times the atoms changed r²SCAN's binding by 0.025 eV (3%) on average, and by up to 0.08 eV (20%) for a charged dopant in GaAs. In 5, a longer line changed it by 0.016 eV (1%) on average. In 29 random cases, two searches from different seeds, one twice as wide and neither with exchanges of atoms, gave main values within 0.05 eV in 25. For a vacancy and an interstitial in SiC they differed by 0.6 and 0.7 eV (19 and 66%). In 6 cases the energy at some charge differed by over 0.1 eV, so the other charges and the levels are less sure. On 67 bindings in 14 semiconductors, r²SCAN in VASP differed by 0.024 eV (2%) on average, and at most by 0.18 eV (43%), for Cu in InP. That leaves out five in which VASP ended in another spin state, and those in which it gave no value. In 58 tests of r²SCAN, PBEsol and RPBE on small cells, these settings gave forces within 0.5% of those at 600 eV with the default cores.", "doubts": ["A charged defect's binding here includes the electrostatic potential of a charged line, which depends on the distance to the other core, and in a real crystal on its screening.", "Some of these results are doubtful; see the notes after them."], "charge": {"at_the_core": -1, "in_the_perfect_crystal": -1}, "binding_energy_eV": {"r²SCAN": 0.59, "HSE06": 0.62, "dielectric-dependent r²SCAN hybrid": 0.63}, "agreement": "All find attraction. They span 0.04 eV, or 7% of their mean size.", "by_charge": {"+2": {"r²SCAN at the core": "not calculated", "r²SCAN in the perfect crystal": "4 P at 2.34 Å, 2.0 μB, and metastable, as freeing carriers to a band gains 0.14 eV"}, "+1": {"r²SCAN at the core": "changes the other dislocation's bonds, probably by passing carriers to it", "r²SCAN in the perfect crystal": "4 P at 2.35–2.36 Å, 3.0 μB"}, "0": {"r²SCAN at the core": "changes the other dislocation's bonds, probably by passing carriers to it", "r²SCAN in the perfect crystal": "4 P at 2.39 Å, 4.0 μB"}, "−1": {"r²SCAN at the core": "4 P at 2.44–2.49 Å, 5.0 μB", "r²SCAN in the perfect crystal": "4 P at 2.42–2.43 Å, 5.0 μB", "binding_eV": {"r²SCAN": 0.59, "HSE06": 0.62}}, "−2": {"r²SCAN at the core": "not calculated", "r²SCAN in the perfect crystal": "leaves electrons in a band"}}, "charge_levels": {"about": "Transitions between the charges that count, in eV above the perfect crystal's valence edge, so with no shallow, hydrogen-like ones. HSE06 has only the charges that r²SCAN makes stable, or nearly so, in or near its gap, at the core or in the crystal. The core's are given only within the window in which the clean core stays neutral, as judged by the clean array's bands and by opening a bond to trap two carriers.", "r²SCAN": {"crystal's_gap": 1.92, "in_the_perfect_crystal": {"+1/0": 0.15, "0/−1": 0.59}, "window": [1.04, 1.38], "at_the_core": "none found", "binding_eV_with_the_Fermi_level_at_the_window's_ends": [0.59, 0.59]}, "HSE06": {"crystal's_gap": 2.28, "in_the_perfect_crystal": {"+1/0": 0.12, "0/−1": 0.56}, "window": [1.08, 1.72], "at_the_core": "none found", "binding_eV_with_the_Fermi_level_at_the_window's_ends": [0.62, 0.62]}}, "structures_in_r²SCAN": {"about": "Of the main states. Atoms are given in Å from the guest, with z along the line, and at the core y normal to {111}. The crystal's nearest neighbours are 2.37 Å apart. A Löwdin charge depends on its basis, and suits only a comparison of the two places.", "clean_core": {"period_ang": 7.75, "in_7.75_ang_of_line": {"rings_of_3_4_5_or_7_atoms": {"5": 3}, "atoms_without_their_four_usual_neighbours": {"P bonded to 3 Al and 1 P": 2}}, "shortest_and_longest_bonds_ang": {"Al–P": [2.32, 2.46], "P–P": [2.28, 2.28]}, "least_and_greatest_bond_angle_deg": [90, 125]}, "at_the_core": {"ang_from_the_core's_middle": 1.7, "side": "level with its middle", "clean_site's_Voronoi_volume_percent_over_the_crystal's": 8.7, "clean_site's_neighbours": {"P": 4}, "electron's_potential_energy_at_the_clean_site_over_the_far_atoms'_eV": -0.55, "nearest_atoms": "4 P at 2.44–2.49 Å", "ang_off_its_site": 0.06, "host_atoms_that_moved_over_0.3_bonds": 0, "Lowdin_charge_e": 1.09, "moment_added_to_the_cell_muB": 5.0, "guest's_Hirshfeld_moment_muB": 4.36, "charge_correction_eV": 0.08, "atoms": ["Mn 0.00 0.00 0.00", "P 1.33 -0.85 1.85", "P -0.22 2.37 -0.60", "P 1.14 -0.76 -2.04", "P -2.01 -0.95 1.14", "Al -1.37 3.10 1.28", "Al 0.18 0.00 3.67", "Al 2.02 3.16 -0.46", "Al -1.99 -3.22 0.41", "Al 1.32 -3.10 -1.89", "Al 3.47 0.02 1.74", "Al 3.35 0.02 -2.13", "Al 1.38 -3.18 2.01", "P -1.95 -0.97 3.39", "P -0.16 2.34 3.29", "Al 0.21 0.02 -4.06", "Al -4.06 0.04 0.72"]}, "in_the_perfect_crystal": {"nearest_atoms": "4 P at 2.42–2.43 Å", "ang_off_its_site": 0.0, "host_atoms_that_moved_over_0.3_bonds": 0, "Lowdin_charge_e": 1.08, "moment_added_to_the_cell_muB": 5.0, "guest's_Hirshfeld_moment_muB": 4.3, "charge_correction_eV": 0.08, "atoms": ["Mn 0.00 0.00 0.00", "P 1.15 -0.81 1.97", "P 1.14 -0.81 -1.98", "P -2.29 -0.81 0.00", "P 0.00 2.43 0.00", "Al 0.02 -0.01 3.86", "Al -3.36 -0.01 -1.91", "Al 0.02 -0.01 -3.87", "Al 3.34 -0.01 -1.95", "Al 1.13 -3.14 1.95", "Al -3.36 -0.01 1.92", "Al -2.25 -3.15 0.00", "Al -1.11 3.17 -1.92", "Al 1.13 -3.14 -1.95", "Al 2.21 3.17 0.00", "Al -1.11 3.17 1.92", "Al 3.35 -0.01 1.95"]}}, "notes_on_the_results": {"doubts": ["In r²SCAN the clean cell would itself take up charge at that Fermi level, so the neutral line isn't the true reference there."]}, "run_times": ["r²SCAN relaxation of the host alone in the dipole's cell, with a search for lower electronic states, in our DFT code (576 atoms): 26 s on one H100.", "a search of a defect's sites and shapes, with the learned potential PET-OMat, 2 runs (576 atoms): 166 to 228 s each on 16 vCPUs (AMD EPYC 9755).", "r²SCAN relaxation of the defect in the dipole's cell, with a search for lower electronic states, in our DFT code, 10 runs (576 atoms): 43 to 139 s each on one H100.", "relaxations with a learned potential, and not DFT, 10 runs (576 atoms): 2 to 8 s each on one shared H100.", "HSE06 single point of the defect in the dipole's cell, with a search for lower electronic states, in our DFT code (576 atoms): 109 s on one H100.", "HSE06 single point of the host alone in the dipole's cell, with a search for lower electronic states, in our DFT code (576 atoms): 45 s on one H100.", "r²SCAN relaxation of carriers that the clean core traps, in the dipole's cell, with a search for lower electronic states, in our DFT code, 2 runs (576 atoms): 28 to 35 s each on one H100.", "HSE06 single point of carriers that the clean core traps, in the dipole's cell, with a search for lower electronic states, in our DFT code (576 atoms): 48 s on one H100.", "dielectric-dependent r²SCAN hybrid single point of the defect in the dipole's cell, with a search for lower electronic states, in our DFT code (576 atoms): 132 s on one H100.", "dielectric-dependent r²SCAN hybrid single point of the host alone in the dipole's cell, with a search for lower electronic states, in our DFT code (576 atoms): 65 s on one H100.", "r²SCAN relaxation of the host alone in the perfect supercell, with a search for lower electronic states, in our DFT code (576 atoms): 24 s on one H100.", "r²SCAN relaxation of the defect in the perfect supercell, with a search for lower electronic states, in our DFT code, 5 runs (576 atoms): 46 to 59 s each on one H100.", "HSE06 single point of the defect in the perfect supercell, with a search for lower electronic states, in our DFT code, 4 runs (576 atoms): 105 to 134 s each on one H100.", "HSE06 single point of the host alone in the perfect supercell, with a search for lower electronic states, in our DFT code (576 atoms): 44 s on one H100.", "dielectric-dependent r²SCAN hybrid single point of the defect in the perfect supercell, with a search for lower electronic states, in our DFT code (576 atoms): 134 s on one H100.", "dielectric-dependent r²SCAN hybrid single point of the host alone in the perfect supercell, with a search for lower electronic states, in our DFT code (576 atoms): 68 s on one H100."]}